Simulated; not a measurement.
{"material": "amorphous Y₀.₉La₀.₁O₁.₅ on Si", "family": "amorphous oxides melted in DFT on cubic channels", "design": {"channel": "Si", "host": "Y", "guest": "La", "share": 0.1, "nitrogen": 0}, "what": "one periodic stack of amorphous Y₀.₉La₀.₁O₁.₅ and Si(001), with two interfaces", "formula": "La4Y38O79Si88", "method": "A stack is periodic, with two abrupt interfaces on Si(001), and has no native oxide, interlayer, hydrogen or fixed charge. The insulator has just enough extra anions to take the electrons of the faces' cut bonds. The insulator was first melted and quenched between the faces by the learned potential PET-MAD. It was melted again by Langevin dynamics in r²SCAN (420 eV, Γ point, steps of 3 fs, every mass set to 25 u), for 3.6 ps at 4500 K, and cooled over 8.1 ps. The channel was held as the potential had left it, and its outer three planes were freed below 1100 K. Then r²SCAN relaxed it for up to about eight steps at one k-point, with the channel's inner planes held, and lined up the two sides by the potentials at their atoms. The insulator's edges are medians over 6 cells of the glass alone, which PET-MAD quenched and r²SCAN relaxed. They are from PBE0 with 1/ε∞ of exact exchange, in one snapshot of PET-MAD's zero-point and 300 K vibrations. The channel's edges are HSE06's at r²SCAN's lattice, with the valence edge raised as spin–orbit coupling raises r²SCAN's. The code is our DFT code, but for the channel's lattice and spin–orbit shift and the glass's ε∞, which are VASP's.", "check_against_measurements": {"summary": "This method failed its check, on eight pairs whose measured values were already known, all by internal photoemission in one group. The insulator's conduction edge over the channel's valence edge was 0.46 eV off about its mean miss (root mean square), where 0.35 was asked. The same stacks gave about 0.6 without the DFT melt, and one value for every pair would give 0.22. The edge lay 0.4 eV too low on silicon, on average, with ZrO₂'s 0.9 eV too low, and 0.4 eV too high on Ge and GaAs. Barriers for holes weren't scored. The channel's gap, which the barrier for electrons subtracts, is unchecked, as are the density, the permittivity and the bonds.", "properties": {}}, "caveats": ["The channel's faces keep much of the shape that the potential gave them. In trials, about three quarters of silicon's bonds to the insulator outlasted the DFT melt, and a third of Ge's and GaAs's. A silica-rich glass may melt only in part, as half or more of a silica layer's bonds outlasted it too.", "A stack has a gap if r²SCAN gives it over 0.3 eV at its one k-point. The others are averaged in, and the mean is unsound if they are the majority.", "By our own rule, a cell is partly crystallised if its cations' strongest Bragg peak is over half a perfect crystal's. Glassy ones have 0.15 to 0.4 of it, and some lie between.", "The hybrid's gaps of these glasses can miss those of real films by about 2 eV either way. Silica's is 9.9 eV against a measured 8.9 (Afanas'ev and Stesmans, 2000)."], "against_photoemission": "This very pair wasn't compared. In the check's Y₂O₃ on Si, the insulator's conduction edge over the channel's valence edge is 0.25 eV below the median of 2 series of measurements (whose values span 0.4 eV), and the barrier for holes is within 0.1 eV of the median of 2 series of measurements (whose values span 0.8 eV). This design may miss by another amount.", "this_stack": {"electron_barrier_ev": 1.733, "hole_barrier_ev": 2.709, "r2scan_gap_at_one_k_point_ev": 1.246}, "mean_of_all_stacks": {"electron_barrier_ev": 1.604, "hole_barrier_ev": 2.84, "percent_with_a_gap": 100.0}, "partly_crystallised": false, "strongest_bragg_peak_of_the_cations": 0.254, "mean_atom_of_the_channel_faces": {"bonds_to_insulator_anions": 2.0, "bonds_to_insulator_cations": 0.0, "bonds_along_the_face": 0.0, "share_with_under_four_bonds": 0.0}, "largest_force_left_ev_angstrom": 0.038, "without_the_dft_melt": {"electron_barrier_ev": 1.24, "hole_barrier_ev": 3.202}, "share_of_face_bonds_that_outlasted_the_dft_melt": 0.75, "share_of_insulator_bonds_that_outlasted_it": 0.22, "oxygen_oxygen_bonds": 0, "structure_from_learned_potential": {"lattice_angstrom": [[10.88, 0.0, 0.0], [0.0, 10.88, 0.0], [0.0, 0.0, 31.526]], "sites_fractional": [["Si", 0.9906, 0.9739, 0.4282], ["Si", 0.2647, 0.2692, 0.4321], ["Si", 0.0358, 0.5085, 0.4351], ["Si", 0.2451, 0.7211, 0.4325], ["Si", 0.5162, 0.0199, 0.4317], ["Si", 0.7401, 0.222, 0.4321], ["Si", 0.476, 0.4744, 0.4323], ["Si", 0.7758, 0.7629, 0.4265], ["Si", 0.1312, 0.375, 0.3869], ["Si", 0.3739, 0.1265, 0.3895], ["Si", 0.1344, 0.8643, 0.3888], ["Si", 0.3771, 0.6159, 0.3868], ["Si", 0.6284, 0.3708, 0.3917], ["Si", 0.8804, 0.1202, 0.3875], ["Si", 0.6241, 0.8732, 0.3881], ["Si", 0.8865, 0.6142, 0.3902], ["Si", 0.0011, 0.2508, 0.3454], ["Si", 0.2514, 0.999, 0.3462], ["Si", 0.0018, 0.7467, 0.3454], ["Si", 0.2496, 0.4998, 0.3432], ["Si", 0.5015, 0.2505, 0.346], ["Si", 0.7498, 0.9993, 0.3446], ["Si", 0.4992, 0.7485, 0.3453], ["Si", 0.7508, 0.4975, 0.3473], ["Si", 0.125, 0.125, 0.302], ["Si", 0.375, 0.375, 0.302], ["Si", 0.125, 0.625, 0.302], ["Si", 0.375, 0.875, 0.302], ["Si", 0.625, 0.125, 0.302], ["Si", 0.875, 0.375, 0.302], ["Si", 0.625, 0.625, 0.302], ["Si", 0.875, 0.875, 0.302], ["Si", 0.0, 0.0, 0.2588], ["Si", 0.25, 0.25, 0.2588], ["Si", 0.0, 0.5, 0.2588], ["Si", 0.25, 0.75, 0.2588], ["Si", 0.5, 0.0, 0.2588], ["Si", 0.75, 0.25, 0.2588], ["Si", 0.5, 0.5, 0.2588], ["Si", 0.75, 0.75, 0.2588], ["Si", 0.125, 0.375, 0.2157], ["Si", 0.375, 0.125, 0.2157], ["Si", 0.125, 0.875, 0.2157], ["Si", 0.375, 0.625, 0.2157], ["Si", 0.625, 0.375, 0.2157], ["Si", 0.875, 0.125, 0.2157], ["Si", 0.625, 0.875, 0.2157], ["Si", 0.875, 0.625, 0.2157], ["Si", 0.0, 0.25, 0.1725], ["Si", 0.25, 0.0, 0.1725], ["Si", 0.0, 0.75, 0.1725], ["Si", 0.25, 0.5, 0.1725], ["Si", 0.5, 0.25, 0.1725], ["Si", 0.75, 0.0, 0.1725], ["Si", 0.5, 0.75, 0.1725], ["Si", 0.75, 0.5, 0.1725], ["Si", 0.125, 0.125, 0.1294], ["Si", 0.375, 0.375, 0.1294], ["Si", 0.125, 0.625, 0.1294], ["Si", 0.375, 0.875, 0.1294], ["Si", 0.625, 0.125, 0.1294], ["Si", 0.875, 0.375, 0.1294], ["Si", 0.625, 0.625, 0.1294], ["Si", 0.875, 0.875, 0.1294], ["Si", 0.9969, 0.0007, 0.0852], ["Si", 0.2489, 0.2566, 0.0875], ["Si", 0.9928, 0.5047, 0.0864], ["Si", 0.2486, 0.7545, 0.0832], ["Si", 0.5019, 0.998, 0.0851], ["Si", 0.7455, 0.2589, 0.086], ["Si", 0.4917, 0.5051, 0.0849], ["Si", 0.7471, 0.7555, 0.0834], ["Si", 0.1273, 0.3879, 0.0455], ["Si", 0.3744, 0.1302, 0.0461], ["Si", 0.1227, 0.8826, 0.0387], ["Si", 0.3691, 0.6264, 0.0374], ["Si", 0.6195, 0.386, 0.0417], ["Si", 0.8728, 0.1341, 0.0444], ["Si", 0.6297, 0.8865, 0.0365], ["Si", 0.8657, 0.622, 0.04], ["Si", 0.0102, 0.2548, 0.0056], ["Si", 0.2232, 0.0494, 0.0011], ["Si", 0.0121, 0.7295, 0.0002], ["Si", 0.2184, 0.5178, 0.9929], ["Si", 0.5155, 0.2341, 0.0024], ["Si", 0.7407, 0.0467, 0.9931], ["Si", 0.5077, 0.7461, 0.9965], ["Si", 0.7113, 0.5289, 0.9924], ["O", 0.2316, 0.4558, 0.9462], ["Y", 0.3209, 0.9257, 0.9015], ["O", 0.8624, 0.7742, 0.577], ["O", 0.5154, 0.6782, 0.5517], ["O", 0.3749, 0.3677, 0.4465], ["O", 0.27, 0.8603, 0.7771], ["Y", 0.669, 0.7539, 0.5889], ["O", 0.9465, 0.7686, 0.9568], ["O", 0.5193, 0.5581, 0.8948], ["O", 0.5758, 0.7, 0.8264], ["O", 0.2535, 0.8695, 0.5869], ["O", 0.3222, 0.7596, 0.8559], ["Y", 0.1013, 0.108, 0.8477], ["Y", 0.5715, 0.3774, 0.9109], ["Y", 0.3898, 0.2442, 0.8186], ["O", 0.9554, 0.723, 0.8668], ["O", 0.1207, 0.1582, 0.9885], ["O", 0.7923, 0.1944, 0.758], ["La", 0.2194, 0.9524, 0.5206], ["Y", 0.2184, 0.0634, 0.7487], ["O", 0.8949, 0.4044, 0.8666], ["Y", 0.1375, 0.5336, 0.6605], ["O", 0.8152, 0.2649, 0.6492], ["Y", 0.7944, 0.7378, 0.823], ["O", 0.1449, 0.5552, 0.8475], ["O", 0.8134, 0.0393, 0.9477], ["Y", 0.5328, 0.7664, 0.4919], ["Y", 0.1192, 0.7891, 0.8251], ["La", 0.2746, 0.2643, 0.5907], ["O", 0.4724, 0.9737, 0.4785], ["Y", 0.6442, 0.8591, 0.709], ["O", 0.6891, 0.0969, 0.5957], ["Y", 0.9223, 0.2758, 0.709], ["O", 0.7425, 0.8474, 0.8817], ["O", 0.3718, 0.2069, 0.7432], ["O", 0.1476, 0.1306, 0.5518], ["O", 0.1134, 0.6256, 0.9826], ["O", 0.118, 0.9222, 0.8801], ["O", 0.6841, 0.2437, 0.8727], ["Y", 0.0302, 0.919, 0.6867], ["O", 0.8868, 0.0749, 0.8574], ["O", 0.4993, 0.319, 0.5799], ["O", 0.7159, 0.9144, 0.7933], ["O", 0.3666, 0.5815, 0.6796], ["La", 0.6506, 0.0957, 0.5273], ["O", 0.515, 0.5449, 0.4756], ["O", 0.8631, 0.0574, 0.5343], ["O", 0.3174, 0.7708, 0.4739], ["O", 0.3008, 0.1108, 0.8677], ["O", 0.3853, 0.3523, 0.8766], ["Y", 0.8797, 0.0097, 0.77], ["Y", 0.5809, 0.1838, 0.745], ["O", 0.9461, 0.4049, 0.7641], ["Y", 0.8686, 0.4422, 0.6124], ["O", 0.3588, 0.4757, 0.7912], ["O", 0.0499, 0.5651, 0.5939], ["Y", 0.5671, 0.5656, 0.6652], ["Y", 0.2859, 0.7319, 0.7222], ["Y", 0.8876, 0.121, 0.6015], ["O", 0.6918, 0.629, 0.7143], ["O", 0.9583, 0.7365, 0.7772], ["Y", 0.1339, 0.437, 0.7919], ["Y", 0.923, 0.8972, 0.9064], ["O", 0.0122, 0.4492, 0.482], ["Y", 0.4747, 0.486, 0.543], ["O", 0.1847, 0.2387, 0.798], ["Y", 0.1217, 0.5666, 0.5276], ["O", 0.9488, 0.472, 0.6766], ["Y", 0.3776, 0.9264, 0.6375], ["Y", 0.5765, 0.2046, 0.6373], ["O", 0.4842, 0.7575, 0.7438], ["Y", 0.8756, 0.8613, 0.5161], ["Y", 0.5775, 0.7459, 0.9006], ["O", 0.1065, 0.7342, 0.6687], ["O", 0.0351, 0.0088, 0.4758], ["Y", 0.5689, 0.5658, 0.7753], ["O", 0.7342, 0.4608, 0.9475], ["O", 0.5888, 0.3569, 0.787], ["O", 0.5073, 0.9254, 0.8739], ["O", 0.4476, 0.801, 0.9528], ["O", 0.6249, 0.1421, 0.984], ["O", 0.9412, 0.2987, 0.5693], ["O", 0.8425, 0.9051, 0.7109], ["Y", 0.4573, 0.8597, 0.8068], ["O", 0.9967, 0.964, 0.6242], ["O", 0.7989, 0.247, 0.4779], ["Y", 0.7839, 0.356, 0.8102], ["O", 0.0375, 0.1098, 0.7157], ["O", 0.764, 0.5539, 0.7932], ["O", 0.7304, 0.7247, 0.4733], ["O", 0.6283, 0.1194, 0.443], ["O", 0.254, 0.9307, 0.6929], ["O", 0.6623, 0.8854, 0.532], ["Y", 0.8772, 0.2378, 0.9079], ["Y", 0.2659, 0.2508, 0.924], ["O", 0.289, 0.0444, 0.9552], ["O", 0.186, 0.2184, 0.4707], ["O", 0.8793, 0.8714, 0.4393], ["O", 0.5803, 0.0501, 0.6923], ["O", 0.692, 0.5516, 0.6102], ["O", 0.535, 0.3636, 0.6869], ["O", 0.0734, 0.7763, 0.5273], ["O", 0.2277, 0.3509, 0.6578], ["O", 0.9456, 0.3234, 0.9666], ["O", 0.1691, 0.5403, 0.7326], ["La", 0.0058, 0.5402, 0.9052], ["O", 0.0804, 0.2434, 0.8968], ["Y", 0.3489, 0.5533, 0.8589], ["Y", 0.3465, 0.3894, 0.7129], ["Y", 0.6685, 0.0361, 0.854], ["O", 0.4519, 0.2897, 0.9599], ["O", 0.1402, 0.6176, 0.4494], ["O", 0.5591, 0.7938, 0.6471], ["Y", 0.0567, 0.782, 0.5986], ["Y", 0.89, 0.5899, 0.7365], ["O", 0.4034, 0.1087, 0.618], ["Y", 0.0002, 0.2127, 0.5074], ["O", 0.2808, 0.4645, 0.5475], ["O", 0.0675, 0.985, 0.7916], ["O", 0.6194, 0.6493, 0.9789], ["O", 0.5207, 0.082, 0.8027]]}, "structure_after_r2scan_melt": {"lattice_angstrom": [[10.88, 0.0, 0.0], [0.0, 10.88, 0.0], [0.0, 0.0, 31.526]], "sites_fractional": [["Si", 0.9771, 0.9757, 0.4347], ["Si", 0.2682, 0.2805, 0.4378], ["Si", 0.0234, 0.5206, 0.4329], ["Si", 0.2359, 0.722, 0.4347], ["Si", 0.5185, 0.0213, 0.4355], ["Si", 0.7252, 0.2315, 0.434], ["Si", 0.4804, 0.4822, 0.436], ["Si", 0.7741, 0.7613, 0.4308], ["Si", 0.1293, 0.3791, 0.3897], ["Si", 0.3737, 0.1299, 0.3945], ["Si", 0.1274, 0.8704, 0.3915], ["Si", 0.3783, 0.6218, 0.3904], ["Si", 0.6226, 0.377, 0.3912], ["Si", 0.8727, 0.123, 0.3914], ["Si", 0.6267, 0.8793, 0.3927], ["Si", 0.8825, 0.6271, 0.388], ["Si", 0.0008, 0.2501, 0.3485], ["Si", 0.2503, 0.0022, 0.3483], ["Si", 0.0025, 0.7534, 0.3451], ["Si", 0.2489, 0.5015, 0.3447], ["Si", 0.4982, 0.2507, 0.3463], ["Si", 0.7486, 0.9987, 0.3461], ["Si", 0.5021, 0.7545, 0.3467], ["Si", 0.7487, 0.5006, 0.347], ["Si", 0.125, 0.125, 0.302], ["Si", 0.375, 0.375, 0.302], ["Si", 0.125, 0.625, 0.302], ["Si", 0.375, 0.875, 0.302], ["Si", 0.625, 0.125, 0.302], ["Si", 0.875, 0.375, 0.302], ["Si", 0.625, 0.625, 0.302], ["Si", 0.875, 0.875, 0.302], ["Si", 0.0, 0.0, 0.2588], ["Si", 0.25, 0.25, 0.2588], ["Si", 0.0, 0.5, 0.2588], ["Si", 0.25, 0.75, 0.2588], ["Si", 0.5, 0.0, 0.2588], ["Si", 0.75, 0.25, 0.2588], ["Si", 0.5, 0.5, 0.2588], ["Si", 0.75, 0.75, 0.2588], ["Si", 0.125, 0.375, 0.2157], ["Si", 0.375, 0.125, 0.2157], ["Si", 0.125, 0.875, 0.2157], ["Si", 0.375, 0.625, 0.2157], ["Si", 0.625, 0.375, 0.2157], ["Si", 0.875, 0.125, 0.2157], ["Si", 0.625, 0.875, 0.2157], ["Si", 0.875, 0.625, 0.2157], ["Si", 0.0, 0.25, 0.1725], ["Si", 0.25, 0.0, 0.1725], ["Si", 0.0, 0.75, 0.1725], ["Si", 0.25, 0.5, 0.1725], ["Si", 0.5, 0.25, 0.1725], ["Si", 0.75, 0.0, 0.1725], ["Si", 0.5, 0.75, 0.1725], ["Si", 0.75, 0.5, 0.1725], ["Si", 0.125, 0.125, 0.1294], ["Si", 0.375, 0.375, 0.1294], ["Si", 0.125, 0.625, 0.1294], ["Si", 0.375, 0.875, 0.1294], ["Si", 0.625, 0.125, 0.1294], ["Si", 0.875, 0.375, 0.1294], ["Si", 0.625, 0.625, 0.1294], ["Si", 0.875, 0.875, 0.1294], ["Si", 0.002, 0.9939, 0.0844], ["Si", 0.2524, 0.2521, 0.0855], ["Si", 0.9957, 0.5008, 0.0843], ["Si", 0.2519, 0.7516, 0.0838], ["Si", 0.5031, 0.9982, 0.0845], ["Si", 0.7482, 0.2516, 0.0859], ["Si", 0.5003, 0.4985, 0.0838], ["Si", 0.7546, 0.7476, 0.0843], ["Si", 0.1266, 0.3807, 0.0407], ["Si", 0.3792, 0.1263, 0.0423], ["Si", 0.1249, 0.8702, 0.0365], ["Si", 0.3754, 0.6242, 0.0396], ["Si", 0.629, 0.3717, 0.0367], ["Si", 0.8722, 0.123, 0.0441], ["Si", 0.6264, 0.8709, 0.0393], ["Si", 0.872, 0.6252, 0.037], ["Si", 0.0083, 0.233, 0.003], ["Si", 0.2285, 0.032, 0.9996], ["Si", 0.017, 0.7244, 0.9905], ["Si", 0.2308, 0.524, 0.9962], ["Si", 0.5229, 0.2218, 0.9967], ["Si", 0.7387, 0.0189, 0.9985], ["Si", 0.5182, 0.7304, 0.9944], ["Si", 0.7303, 0.5212, 0.9917], ["O", 0.5645, 0.5392, 0.8764], ["Y", 0.1524, 0.8, 0.822], ["O", 0.4793, 0.7186, 0.5675], ["O", 0.1467, 0.559, 0.7017], ["O", 0.9703, 0.4642, 0.4769], ["O", 0.2762, 0.3674, 0.7605], ["Y", 0.7359, 0.8894, 0.6431], ["O", 0.9664, 0.7547, 0.9425], ["O", 0.1412, 0.9258, 0.8801], ["O", 0.6363, 0.949, 0.7624], ["O", 0.5362, 0.5437, 0.4791], ["O", 0.0204, 0.5904, 0.6132], ["Y", 0.2823, 0.1577, 0.7723], ["Y", 0.639, 0.062, 0.9053], ["Y", 0.4665, 0.0066, 0.7106], ["O", 0.0546, 0.3905, 0.8851], ["O", 0.1134, 0.1288, 0.9893], ["O", 0.0553, 0.0479, 0.6451], ["La", 0.2099, 0.9486, 0.5153], ["Y", 0.2527, 0.7372, 0.7078], ["O", 0.9448, 0.1328, 0.8784], ["Y", 0.8253, 0.5085, 0.6075], ["O", 0.6727, 0.2466, 0.8828], ["Y", 0.7956, 0.8345, 0.797], ["O", 0.903, 0.4522, 0.7166], ["O", 0.7915, 0.9756, 0.9525], ["Y", 0.5235, 0.7611, 0.5031], ["Y", 0.9709, 0.1809, 0.8055], ["La", 0.5942, 0.2537, 0.6243], ["O", 0.4657, 0.9632, 0.4799], ["Y", 0.6076, 0.6546, 0.711], ["O", 0.0832, 0.1571, 0.7449], ["Y", 0.0166, 0.976, 0.7152], ["O", 0.8936, 0.0066, 0.7777], ["O", 0.1503, 0.6065, 0.8417], ["O", 0.2531, 0.9365, 0.5857], ["O", 0.1208, 0.6174, 0.9795], ["O", 0.3867, 0.4034, 0.8501], ["O", 0.3567, 0.777, 0.8421], ["Y", 0.7369, 0.109, 0.7417], ["O", 0.7417, 0.9242, 0.8663], ["O", 0.5412, 0.4905, 0.6757], ["O", 0.8354, 0.5226, 0.8591], ["O", 0.8016, 0.6746, 0.7494], ["La", 0.6514, 0.0827, 0.5368], ["O", 0.3453, 0.1788, 0.7015], ["O", 0.1663, 0.187, 0.5733], ["O", 0.3041, 0.7712, 0.477], ["O", 0.6249, 0.7332, 0.8244], ["O", 0.5943, 0.468, 0.777], ["Y", 0.9415, 0.6401, 0.6951], ["Y", 0.8228, 0.4663, 0.7778], ["O", 0.8234, 0.9973, 0.6923], ["Y", 0.728, 0.4941, 0.5081], ["O", 0.9439, 0.7727, 0.8486], ["O", 0.7978, 0.3148, 0.6281], ["Y", 0.4839, 0.5473, 0.6086], ["Y", 0.1865, 0.4105, 0.8257], ["Y", 0.9754, 0.2491, 0.5054], ["O", 0.5535, 0.8267, 0.6743], ["O", 0.7694, 0.6652, 0.6559], ["Y", 0.011, 0.594, 0.8886], ["Y", 0.7051, 0.6607, 0.8838], ["O", 0.867, 0.1383, 0.5494], ["Y", 0.31, 0.3038, 0.5488], ["O", 0.051, 0.8037, 0.6776], ["Y", 0.0545, 0.5644, 0.5404], ["O", 0.6441, 0.4699, 0.5722], ["Y", 0.1923, 0.4948, 0.6318], ["Y", 0.0703, 0.8586, 0.6123], ["O", 0.0115, 0.3814, 0.7905], ["Y", 0.8572, 0.8134, 0.5321], ["Y", 0.4433, 0.4275, 0.9145], ["O", 0.8488, 0.6145, 0.5445], ["O", 0.0313, 0.0355, 0.4783], ["Y", 0.4661, 0.3411, 0.7233], ["O", 0.7858, 0.4863, 0.9454], ["O", 0.4863, 0.206, 0.7798], ["O", 0.2793, 0.0131, 0.952], ["O", 0.4616, 0.7857, 0.9509], ["O", 0.6246, 0.1126, 0.9822], ["O", 0.9574, 0.3781, 0.5592], ["O", 0.4291, 0.6834, 0.7494], ["Y", 0.4639, 0.6044, 0.8142], ["O", 0.0665, 0.7963, 0.5389], ["O", 0.4902, 0.2061, 0.5557], ["Y", 0.8538, 0.3344, 0.9022], ["O", 0.7759, 0.2646, 0.7907], ["O", 0.1247, 0.8277, 0.7556], ["O", 0.7271, 0.69, 0.4727], ["O", 0.6269, 0.1207, 0.4496], ["O", 0.8766, 0.8778, 0.5953], ["O", 0.7725, 0.2969, 0.478], ["Y", 0.9312, 0.922, 0.8953], ["Y", 0.3361, 0.879, 0.906], ["O", 0.291, 0.4747, 0.9533], ["O", 0.2028, 0.2494, 0.4829], ["O", 0.8763, 0.8667, 0.4505], ["O", 0.3817, 0.3735, 0.6144], ["O", 0.3232, 0.6693, 0.6405], ["O", 0.1711, 0.2002, 0.8326], ["O", 0.3121, 0.9337, 0.6733], ["O", 0.2232, 0.4874, 0.5603], ["O", 0.9572, 0.2673, 0.9565], ["O", 0.4706, 0.2619, 0.9512], ["La", 0.1346, 0.1756, 0.9042], ["O", 0.3644, 0.9749, 0.7686], ["Y", 0.5841, 0.3157, 0.8236], ["Y", 0.2309, 0.1299, 0.6411], ["Y", 0.4975, 0.907, 0.8134], ["O", 0.4724, 0.995, 0.8766], ["O", 0.1275, 0.6233, 0.4498], ["O", 0.6051, 0.0266, 0.6124], ["Y", 0.4106, 0.8449, 0.619], ["Y", 0.0902, 0.3667, 0.7223], ["O", 0.6668, 0.8745, 0.5289], ["Y", 0.9606, 0.217, 0.6071], ["O", 0.3811, 0.3779, 0.4511], ["O", 0.5951, 0.1883, 0.698], ["O", 0.6205, 0.6243, 0.978], ["O", 0.1133, 0.3106, 0.6533]]}, "structure_after_r2scan": {"lattice_angstrom": [[10.88, 0.0, 0.0], [0.0, 10.88, 0.0], [0.0, 0.0, 31.526]], "sites_fractional": [["Si", 0.9779, 0.9784, 0.4342], ["Si", 0.267, 0.2798, 0.438], ["Si", 0.0234, 0.5211, 0.4325], ["Si", 0.2357, 0.7223, 0.4358], ["Si", 0.5162, 0.0207, 0.4365], ["Si", 0.7254, 0.2318, 0.4338], ["Si", 0.4801, 0.482, 0.4362], ["Si", 0.7743, 0.7654, 0.4309], ["Si", 0.1288, 0.3773, 0.3902], ["Si", 0.3721, 0.1295, 0.394], ["Si", 0.1263, 0.871, 0.3928], ["Si", 0.3743, 0.6204, 0.3905], ["Si", 0.6207, 0.3752, 0.391], ["Si", 0.872, 0.1235, 0.3912], ["Si", 0.6239, 0.8771, 0.3917], ["Si", 0.8812, 0.6262, 0.3882], ["Si", 0.0001, 0.2497, 0.3473], ["Si", 0.2503, 0.0007, 0.3484], ["Si", 0.0039, 0.7522, 0.3452], ["Si", 0.2508, 0.4998, 0.3451], ["Si", 0.4971, 0.249, 0.3467], ["Si", 0.7486, 0.9997, 0.346], ["Si", 0.4998, 0.7497, 0.3472], ["Si", 0.7498, 0.4991, 0.3468], ["Si", 0.125, 0.125, 0.302], ["Si", 0.375, 0.375, 0.302], ["Si", 0.125, 0.625, 0.302], ["Si", 0.375, 0.875, 0.302], ["Si", 0.625, 0.125, 0.302], ["Si", 0.875, 0.375, 0.302], ["Si", 0.625, 0.625, 0.302], ["Si", 0.875, 0.875, 0.302], ["Si", 0.0, 0.0, 0.2588], ["Si", 0.25, 0.25, 0.2588], ["Si", 0.0, 0.5, 0.2588], ["Si", 0.25, 0.75, 0.2588], ["Si", 0.5, 0.0, 0.2588], ["Si", 0.75, 0.25, 0.2588], ["Si", 0.5, 0.5, 0.2588], ["Si", 0.75, 0.75, 0.2588], ["Si", 0.125, 0.375, 0.2157], ["Si", 0.375, 0.125, 0.2157], ["Si", 0.125, 0.875, 0.2157], ["Si", 0.375, 0.625, 0.2157], ["Si", 0.625, 0.375, 0.2157], ["Si", 0.875, 0.125, 0.2157], ["Si", 0.625, 0.875, 0.2157], ["Si", 0.875, 0.625, 0.2157], ["Si", 0.0, 0.25, 0.1725], ["Si", 0.25, 0.0, 0.1725], ["Si", 0.0, 0.75, 0.1725], ["Si", 0.25, 0.5, 0.1725], ["Si", 0.5, 0.25, 0.1725], ["Si", 0.75, 0.0, 0.1725], ["Si", 0.5, 0.75, 0.1725], ["Si", 0.75, 0.5, 0.1725], ["Si", 0.125, 0.125, 0.1294], ["Si", 0.375, 0.375, 0.1294], ["Si", 0.125, 0.625, 0.1294], ["Si", 0.375, 0.875, 0.1294], ["Si", 0.625, 0.125, 0.1294], ["Si", 0.875, 0.375, 0.1294], ["Si", 0.625, 0.625, 0.1294], ["Si", 0.875, 0.875, 0.1294], ["Si", 0.0012, 0.9948, 0.0847], ["Si", 0.2509, 0.2535, 0.0853], ["Si", 0.9975, 0.5015, 0.0845], ["Si", 0.2488, 0.7523, 0.0837], ["Si", 0.501, 0.997, 0.0851], ["Si", 0.748, 0.254, 0.0858], ["Si", 0.4989, 0.4977, 0.0838], ["Si", 0.7516, 0.7506, 0.0846], ["Si", 0.1248, 0.379, 0.041], ["Si", 0.3786, 0.1272, 0.0425], ["Si", 0.1224, 0.8723, 0.0361], ["Si", 0.3734, 0.6255, 0.0402], ["Si", 0.6271, 0.3744, 0.0383], ["Si", 0.8719, 0.1243, 0.0449], ["Si", 0.6262, 0.8721, 0.0399], ["Si", 0.8727, 0.6259, 0.0388], ["Si", 0.0096, 0.2328, 0.0027], ["Si", 0.231, 0.0316, 0.9994], ["Si", 0.0137, 0.722, 0.9909], ["Si", 0.2298, 0.5209, 0.9958], ["Si", 0.5239, 0.2226, 0.9965], ["Si", 0.7395, 0.0171, 0.9991], ["Si", 0.5161, 0.7309, 0.9959], ["Si", 0.7292, 0.5236, 0.9937], ["O", 0.5536, 0.5718, 0.8817], ["Y", 0.1567, 0.7963, 0.823], ["O", 0.4907, 0.7159, 0.5679], ["O", 0.1479, 0.556, 0.6987], ["O", 0.9671, 0.4632, 0.4761], ["O", 0.2777, 0.3633, 0.7598], ["Y", 0.7412, 0.8931, 0.6417], ["O", 0.9636, 0.749, 0.9422], ["O", 0.145, 0.9225, 0.8805], ["O", 0.6382, 0.951, 0.764], ["O", 0.54, 0.5427, 0.4788], ["O", 0.036, 0.6044, 0.6098], ["Y", 0.2822, 0.1541, 0.7714], ["Y", 0.6519, 0.0569, 0.905], ["Y", 0.4717, 0.0024, 0.7104], ["O", 0.0565, 0.3878, 0.8849], ["O", 0.119, 0.1323, 0.9893], ["O", 0.0602, 0.043, 0.6449], ["La", 0.2109, 0.9485, 0.5163], ["Y", 0.2557, 0.7328, 0.7089], ["O", 0.9487, 0.1252, 0.8776], ["Y", 0.8389, 0.5106, 0.6065], ["O", 0.6806, 0.2428, 0.8821], ["Y", 0.801, 0.8354, 0.7966], ["O", 0.9097, 0.4527, 0.7172], ["O", 0.7968, 0.9783, 0.9531], ["Y", 0.5258, 0.7637, 0.5033], ["Y", 0.9765, 0.1775, 0.8065], ["La", 0.611, 0.2539, 0.6251], ["O", 0.4649, 0.9659, 0.481], ["Y", 0.6143, 0.6525, 0.7107], ["O", 0.0894, 0.1534, 0.7444], ["Y", 0.0238, 0.9724, 0.7143], ["O", 0.8994, 0.006, 0.7781], ["O", 0.1602, 0.6017, 0.8418], ["O", 0.2554, 0.9203, 0.5854], ["O", 0.1202, 0.6175, 0.9798], ["O", 0.3997, 0.4052, 0.8484], ["O", 0.36, 0.7777, 0.842], ["Y", 0.7402, 0.108, 0.7412], ["O", 0.747, 0.905, 0.8695], ["O", 0.552, 0.4863, 0.6771], ["O", 0.836, 0.5209, 0.8597], ["O", 0.8081, 0.6748, 0.7513], ["La", 0.6633, 0.0882, 0.5352], ["O", 0.3491, 0.173, 0.7003], ["O", 0.1868, 0.1796, 0.5738], ["O", 0.3057, 0.7725, 0.4779], ["O", 0.6283, 0.7327, 0.8207], ["O", 0.6011, 0.4657, 0.7787], ["Y", 0.9451, 0.6418, 0.6971], ["Y", 0.8312, 0.4644, 0.7794], ["O", 0.8298, 0.9904, 0.693], ["Y", 0.7332, 0.4951, 0.5067], ["O", 0.949, 0.7654, 0.8482], ["O", 0.8127, 0.3162, 0.6283], ["Y", 0.4954, 0.543, 0.6097], ["Y", 0.1933, 0.4064, 0.8254], ["Y", 0.9816, 0.2525, 0.5049], ["O", 0.5633, 0.8256, 0.6722], ["O", 0.7779, 0.658, 0.6568], ["Y", 0.0159, 0.59, 0.8867], ["Y", 0.7109, 0.6735, 0.8815], ["O", 0.8806, 0.1414, 0.5488], ["Y", 0.3225, 0.3048, 0.5491], ["O", 0.0605, 0.7985, 0.6772], ["Y", 0.0655, 0.5689, 0.5372], ["O", 0.6597, 0.4722, 0.5727], ["Y", 0.2004, 0.4927, 0.6299], ["Y", 0.0692, 0.8381, 0.6103], ["O", 0.0166, 0.3778, 0.7909], ["Y", 0.8592, 0.8088, 0.5287], ["Y", 0.4484, 0.4373, 0.9149], ["O", 0.8561, 0.6124, 0.5427], ["O", 0.0315, 0.0404, 0.4772], ["Y", 0.467, 0.3367, 0.7226], ["O", 0.7832, 0.4824, 0.9478], ["O", 0.49, 0.2046, 0.7782], ["O", 0.2796, 0.0158, 0.9513], ["O", 0.459, 0.7874, 0.9529], ["O", 0.627, 0.1134, 0.9815], ["O", 0.9762, 0.3812, 0.5591], ["O", 0.4328, 0.6796, 0.7484], ["Y", 0.4699, 0.6017, 0.8145], ["O", 0.0686, 0.7931, 0.5356], ["O", 0.506, 0.2158, 0.5549], ["Y", 0.8527, 0.3392, 0.9024], ["O", 0.7813, 0.2605, 0.7901], ["O", 0.1256, 0.8218, 0.757], ["O", 0.727, 0.6948, 0.4736], ["O", 0.6263, 0.1231, 0.45], ["O", 0.8796, 0.8647, 0.5936], ["O", 0.7759, 0.2923, 0.4784], ["Y", 0.9373, 0.9162, 0.8973], ["Y", 0.3438, 0.8798, 0.9056], ["O", 0.2892, 0.4747, 0.9518], ["O", 0.2035, 0.245, 0.4833], ["O", 0.8761, 0.8695, 0.4506], ["O", 0.3881, 0.3758, 0.6149], ["O", 0.3357, 0.6589, 0.6417], ["O", 0.1789, 0.1977, 0.8328], ["O", 0.3175, 0.9258, 0.6732], ["O", 0.233, 0.4867, 0.5583], ["O", 0.9576, 0.2666, 0.9563], ["O", 0.4761, 0.2714, 0.9514], ["La", 0.1352, 0.1753, 0.9052], ["O", 0.3662, 0.9716, 0.7682], ["Y", 0.5876, 0.3073, 0.8222], ["Y", 0.2376, 0.121, 0.6407], ["Y", 0.4987, 0.9045, 0.8133], ["O", 0.4826, 0.9959, 0.876], ["O", 0.127, 0.6218, 0.4517], ["O", 0.6332, 0.0401, 0.6109], ["Y", 0.4118, 0.8327, 0.6189], ["Y", 0.0929, 0.3644, 0.7211], ["O", 0.672, 0.8825, 0.5264], ["Y", 0.9748, 0.2164, 0.6068], ["O", 0.3781, 0.3778, 0.452], ["O", 0.5988, 0.1831, 0.6975], ["O", 0.6191, 0.6247, 0.9803], ["O", 0.1226, 0.3092, 0.6526]]}, "definitions": "The barrier for holes is the channel's valence edge less the insulator's, and that for electrons is the insulator's conduction edge less the channel's. By our own rule, the glass's valence edge passes over one filled level for every 20 anions, which in oxides usually puts it 0.2 to 0.7 eV under the highest, and with nitrogen can put it further. Its conduction edge passes over up to as many empty levels that are spread over fewer than ten atoms.", "run_times": ["r²SCAN and HSE06 on the channel's crystal in our DFT code (8 atoms): 26 s on 16 vCPUs (Intel Xeon).", "melt, quench and vibrations of the glass with PET-MAD, 6 runs (100 atoms): 885 to 1,551 s each on 4 vCPUs (AMD EPYC, Intel Xeon).", "r²SCAN relaxation of the glass in our DFT code, 6 runs (100 atoms): 104 to 495 s each on 16 vCPUs (AMD EPYC, Intel Xeon).", "levels of the glass in our DFT code, once with HSE06 and twice with dielectric-dependent PBE0, 6 runs (100 atoms): 211 to 516 s each on 16 vCPUs (AMD EPYC, Intel Xeon).", "melt and quench of the insulator on the channel with PET-MAD, 4 runs (209 atoms): 1,076 to 1,095 s each on 16 vCPUs (AMD EPYC).", "r²SCAN dynamics of the stack in our DFT code, 156 runs (209 atoms): 399 to 2,729 s each on 16 vCPUs (AMD EPYC, Intel Xeon).", "r²SCAN relaxation of the stack in our DFT code, 8 runs (209 atoms): 94 to 303 s each on 16 vCPUs (AMD EPYC, Intel Xeon)."]}